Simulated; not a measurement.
{"formula": "C28H22Cd3O20P4", "space_group": "P-1", "property": "effective masses", "method": {"name": "r²SCAN+rVV10 without spin–orbit coupling or phonons, as the bare bands' conductivity masses, averaged over each edge's carriers at 300 K", "program": "The DFT code and BoltzTraP2 26.3.1"}, "notes": ["A carrier's mass is the harmonic mean over directions.", "The distance to the next band is the least at one k-point, among the states within 0.1 eV of the edge.", "A density-of-states mass gives the effective density of states at 300 K, and can lie under the conductivity mass where a band isn't parabolic.", "Values are capped at 50 mₑ. A heavier mass is only rough, and the interpolation's noise can make it far too light.", "Coordinates of k are in the reciprocal axes of the conventional cell.", "The remaining notes are on the crystal's structure and ground state.", "The gap in r²SCAN+rVV10 is typically 20 to 30% too narrow, by our tests."], "caution": "Some of these results are doubtful; see the notes after them.", "values": {"electron_mass_mₑ": 5.6, "electron_masses_by_direction_mₑ": {"at 3° from a": 2.3, "at 19° from the normal to the ac plane": 15, "at 4° from [01−1]": 30}, "electron_mass_within_layers_mₑ": 4.1, "electron_density_of_states_mass_mₑ": 4.1, "effective_density_of_conduction_states_at_300_K_per_cm3": 2.1e+20, "conduction_bottom_at": "zone-boundary point k = (0.5, 0, −0.5)", "distance_to_the_next_conduction_band_eV": 0.05, "hole_mass_mₑ": 6.6, "hole_masses_by_direction_mₑ": {"at 4° from a": 2.8, "at 4° from the normal to the ac plane": 11, "at 5° from the normal to the ab plane": "over 50"}, "hole_mass_within_layers_mₑ": 4.5, "hole_density_of_states_mass_mₑ": 6.0, "effective_density_of_valence_states_at_300_K_per_cm3": 3.7e+20, "valence_top_at": "zone-boundary point k = (0.5, −0.5, 0)", "distance_to_the_next_valence_band_eV": 0.0}, "structure": {"cell": {"a": 5.613, "b": 7.848, "c": 18.544, "alpha": 92.81, "beta": 96.71, "gamma": 99.06}, "sites": [["Cd", "1a", 0, 0, 0], ["Cd", "2i", 0.4092, 0.6991, 0.0183], ["H", "2i", 0.0072, 0.3433, 0.0931], ["H", "2i", 0.0944, 0.913, 0.7545], ["H", "2i", 0.1175, 0.7873, 0.6308], ["H", "2i", 0.1807, 0.0987, 0.5082], ["H", "2i", 0.2018, 0.3641, 0.2938], ["H", "2i", 0.2232, 0.2367, 0.1698], ["H", "2i", 0.3206, 0.8002, 0.1964], ["H", "2i", 0.3454, 0.9115, 0.3254], ["H", "2i", 0.3233, 0.5643, 0.4923], ["H", "2i", 0.3925, 0.3264, 0.6689], ["H", "2i", 0.4208, 0.4363, 0.798], ["C", "2i", 0.0084, 0.1188, 0.5904], ["C", "2i", 0.0215, 0.2016, 0.6645], ["C", "2i", 0.0526, 0.3252, 0.8084], ["C", "2i", 0.1656, 0.7708, 0.2262], ["C", "2i", 0.1805, 0.8329, 0.298], ["C", "2i", 0.2367, 0.3015, 0.6984], ["C", "2i", 0.2525, 0.3627, 0.7706], ["C", "2i", 0.2487, 0.852, 0.7442], ["C", "2i", 0.2623, 0.7836, 0.6745], ["C", "2i", 0.3537, 0.3016, 0.2826], ["C", "2i", 0.3674, 0.2325, 0.2133], ["C", "2i", 0.4317, 0.8419, 0.8011], ["C", "2i", 0.461, 0.705, 0.6612], ["C", "2i", 0.4793, 0.6211, 0.589], ["P", "2i", 0.0673, 0.3928, 0.9023], ["P", "2i", 0.4133, 0.928, 0.8917], ["O", "2i", 0.0547, 0.754, 0.0577], ["O", "2i", 0.1003, 0.4635, 0.0925], ["O", "2i", 0.1654, -0.007, 0.4347], ["O", "2i", 0.1718, 0.8407, 0.9171], ["O", "2i", 0.1966, 0.1692, 0.5566], ["O", "2i", 0.3012, 0.6327, 0.5381], ["O", "2i", 0.3262, 0.4723, 0.9341], ["O", "2i", 0.35, 0.4558, 0.4201], ["O", "2i", 0.3768, 0.1238, 0.0568], ["O", "2i", 0.4195, 0.1212, 0.8895]], "relaxed_in": "r²SCAN+rVV10", "starting_structure": "a measured one from the Crystallography Open Database"}, "ground_state": {"method": "r²SCAN+rVV10", "program": "dft", "energy_above_hull_meV_per_atom": 165, "magnetic_order": "none"}, "notes_on_the_results": {"notes": ["Holes, whose edge lies at the zone-boundary point k = (0.5, −0.5, 0): 2.83 mₑ at 4° from a, 11.2 at 4° from the normal to the ac plane and 80 at 5° from the normal to the ab plane, with a harmonic mean of 6.60. Within the layers the mass runs from 2.83 mₑ at 4° from a to 11.3 at 5° from b, with a harmonic mean of 4.53. Their density-of-states mass, with all bands and valleys, is 6.04 mₑ. At the edge's own wavevector, the next band lies 0.05 eV lower. Among the states within 0.1 eV of the edge, that vertical distance falls to zero.", "HSE06 puts the valence top at zone-boundary point k = (0.5, 0, −0.5), so the holes' masses may differ from these."], "on_the_method": {"known_error": "We have no test on bands as narrow as its electrons' and holes', whose masses depend strongly on the functional, and whose real carriers often hop as small polarons."}}, "run_times": {"this_property": ["r²SCAN+rVV10 single point with band energies, 5 runs (77 atoms, 12 k-points): from 17 s (bands at 14 k-points) to 2.5 min (bands at 320 k-points) on 16 vCPUs (AMD EPYC), summing to 5.8 min.", "BoltzTraP2, band interpolation and Boltzmann transport (77 atoms, 13 bands, 205 irreducible k-points): 5 s on 4 vCPUs (Intel Xeon).", "Together these used 93 vCPU-minutes."]}}